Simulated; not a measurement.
{"formula": "Te", "space_group": "Pm-3m", "property": "band gap", "method": {"name": "HSE06, without phonons or spin–orbit coupling", "program": "dft", "known_error": "In our tests HSE06 closed several narrow gaps, of up to 0.3 eV, and an optical one of 0.75 eV. A zero can also be false where the real crystal has a lower symmetry."}, "notes": ["The calculation keeps the crystal's symmetry, so it could miss a gap that needs orbitals or charges to order, or atoms to pair."], "structure": {"cell": {"a": 3.171}, "sites": [["Te", "1a", 0, 0, 0]], "relaxed_in": "r²SCAN+rVV10", "starting_structure": "a calculated one from the Materials Project"}, "values": {"band_gap_eV": 0.0, "band_gap_with_spin_orbit_eV": null}, "measured": ["Measured on Te (hexagonal, P3121): band gap 0.33 eV.", "Measured on Te (P3121): band gap 0.34 eV (crystalline Te).", "Measured on Te (P3121): band gap 0.33 eV (298 K)."], "ground_state": {"method": "r²SCAN+rVV10", "program": "dft", "energy_above_hull_meV_per_atom": 66, "band_gap_eV": 0.0, "band_gap_with_spin_orbit_eV": 0.0, "magnetic_order": "none"}, "notes_on_the_results": {"notes": ["HSE06 with spin–orbit coupling wasn't run, since so plain a metal would have no gap with it either.", "The remaining notes are on the crystal's structure and ground state.", "The crystal's relaxation began in space group Pmc2_1 with 4 atoms in the primitive cell, and ended within 0.03 Å of the higher symmetry of space group Pm-3m.", "The crystal lies 66 meV per atom above another structure of this formula, a measured one (COD 9008580) in space group P3_221, whose strongest bonds, judged by their lengths, form chains."]}, "run_times": {"this_property": ["HSE06 single point with band energies (1 atom, 432 k-points, bands at 6 k-points): 8 s on 16 vCPUs (AMD EPYC)."]}}